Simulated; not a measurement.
{"material": "YPdPb", "space_group": "P-62m (189)", "method": "Plane-wave PAW DFT in our DFT code, on a perfect, fully ordered crystal, which may really be disordered, or stable only at another pressure or temperature. The main method, r²SCAN, relaxed it at 0 K within its space group, and searched its primitive cell for a lower electronic or magnetic state. Its Fermi surface is in r²SCAN, PBEsol, LAK (the meta-GGA of Lebeda, Aschebrock and Kümmel), HSE06 and r²SCAN with spin–orbit coupling, all from that structure and any moments, with no further search. Spin–orbit coupling is left out unless it's named. The interpolated bands were cut into sheets at a row of energies, for a thermal mean at 295 K, and Chambers's formula was summed over the electrons' semiclassical orbits on them, without magnetic breakdown. Except in any section on phonons, the scattering isn't calculated. Every state is assumed to have either the same mean free path λ or the same relaxation time, whose size then cancels from the weak-field Hall coefficient.", "definitions": "The Hall tensor R is that of E = (R B) × J, and is negative for electrons. Its mean is a third of its trace. The Hall density is 1/|eR|, from that mean, and counts the carriers only for a single round pocket. ρλ is the resistivity times an equal path, and its mean is that of the mean conductivity. The Hall mobility is the size of the mean R over the mean resistivity, so in an anisotropic metal it mixes directions. It's left out where the anisotropy is extreme, or puts it above the mobility for every choice of axes. The ballistic conductance is per area of the named plane. x lies along a, y in the plane of a and b, and z at right angles to both.", "tests": "Our tests, as shares of a Hall tensor's largest component (or of 0.5e-10 m³/C, if that is more), for assumed scattering: in the main method, finer meshes and sheets moved about 4,000 metals' tensors at 0 K by a median 0.3%, about one in 100 by over 10%, and the worst by 56%. Our own sum over the triangles stands in for the orbits where the usual sheets failed, where ρλ differs over tenfold between directions, or where the tensors at 0 and 295 K lie very far apart. In PBEsol, VASP with BoltzTraP2 repeated 131 cells of up to 8 atoms within a median 2.5% for equal paths and 5% for equal times, though a tenth were over about 20% off, and the worst 73%. The finer settings moved the mean transverse magnetoresistance at 100 T nm by a median 0.3% of itself and up to 20%, where it's over 0.001%. HSE06's k-mesh is twice as coarse as the others', and neither it nor the phonons' meshes were tested.", "lab_check": "Our Hall coefficients missed their lab check, which was fixed beforehand for equal paths. In 15 nonmagnetic compounds at room temperature, two of them silicides and none an aluminide, the main method's differed from the measured ones by a median 59%, with one sign wrong, and 5 of 14 elements' signs were wrong too. For equal times the compounds' differed by 57%, with no sign wrong. With the phonons' own scattering they differed by 39%, with no sign wrong, in the 14 that gave a value. Most of the measurements are of films or were read off figures, and three doubtful ones were left out. Other studies of three of our worst misses, which we looked for only afterwards, differ from those used by up to tenfold and lie nearer to ours, so these figures may overstate our errors up to twofold.", "series": ["Crystals in P-62m with 3 Pb, 1+2 Pd and 3 X in the primitive cell: Hall coefficients", "Crystals in P-62m with 1+2 Pd, 3 Y and 3 X in the primitive cell: Hall coefficients"], "doubts": ["Some of these results are doubtful; see the notes after them."], "with_the_phonons'_scattering": "Its phonons weren't calculated, so its stability is unchecked too.", "Hall_coefficient_at_295_K_for_assumed_scattering_1e-10_m3_C": {"r²SCAN": {"equal_mean_free_paths": {"field along a": -0.15, "field along c": 26.8, "mean": 8.83}, "equal_relaxation_times": {"field along a": -0.244, "field along c": 26.6, "mean": 8.69}}, "PBEsol": {"equal_mean_free_paths": {"field along a": -0.255, "field along c": 25.2, "mean": 8.23}, "equal_relaxation_times": {"field along a": -0.432, "field along c": 25.1, "mean": 8.08}}, "LAK": {"equal_mean_free_paths": {"field along a": -0.005, "field along c": 28.0, "mean": 9.34}, "equal_relaxation_times": {"field along a": -0.237, "field along c": 24.5, "mean": 8.0}}, "HSE06": {"equal_mean_free_paths": {"field along a": -0.258, "field along c": 29.2, "mean": 9.55}, "equal_relaxation_times": {"field along a": -0.985, "field along c": 23.9, "mean": 7.31}}, "r²SCAN with spin–orbit coupling": {"equal_mean_free_paths": {"field along a": -1.53, "field along c": 19.9, "mean": 5.63}, "equal_relaxation_times": {"field along a": -2.36, "field along c": 15.8, "mean": 3.69}}}, "its_mean_for_equal_paths": {"sign": "All 5 methods with a value have it positive, though they share that assumption.", "range_across_methods_1e-10_m3_C": 3.92, "as_percent_of_their_mean_size": 47.0}, "from_that_mean": {"r²SCAN": {"sign": "as of holes", "Hall_density_1e22_per_cm3": 0.707, "Hall_density_per_atom": 0.16, "Hall_mobility_for_each_nm_of_path_cm2_V_s": 3.35}, "PBEsol": {"sign": "as of holes", "Hall_density_1e22_per_cm3": 0.759, "Hall_density_per_atom": 0.172, "Hall_mobility_for_each_nm_of_path_cm2_V_s": 3.12}, "LAK": {"sign": "as of holes", "Hall_density_1e22_per_cm3": 0.668, "Hall_density_per_atom": 0.151, "Hall_mobility_for_each_nm_of_path_cm2_V_s": 3.53}, "HSE06": {"sign": "as of holes", "Hall_density_1e22_per_cm3": 0.653, "Hall_density_per_atom": 0.148, "Hall_mobility_for_each_nm_of_path_cm2_V_s": 3.54}, "r²SCAN with spin–orbit coupling": {"sign": "as of holes", "Hall_density_1e22_per_cm3": 1.11, "Hall_density_per_atom": 0.251, "Hall_mobility_for_each_nm_of_path_cm2_V_s": 2.02}}, "by_band_in_r²SCAN_for_equal_paths": {"about": "The bands near the Fermi level, upwards in energy, but for those with next to no part. Two that a screw axis sticks together on a face of the zone count as one.", "bands": [{"percent_of_the_conductivity": 1.6, "part_of_the_mean_Hall_coefficient_1e-10_m3_C": 3.04}, {"percent_of_the_conductivity": 8.3, "part_of_the_mean_Hall_coefficient_1e-10_m3_C": 5.91}, {"percent_of_the_conductivity": 28.5, "part_of_the_mean_Hall_coefficient_1e-10_m3_C": 1.46}, {"percent_of_the_conductivity": 30.5, "part_of_the_mean_Hall_coefficient_1e-10_m3_C": 2.06}, {"percent_of_the_conductivity": 31.0, "part_of_the_mean_Hall_coefficient_1e-10_m3_C": -3.63}, {"percent_of_the_conductivity": 0.0, "part_of_the_mean_Hall_coefficient_1e-10_m3_C": -0.007}]}, "magnetoresistance": {"about": "The rise of the resistivity in a field, in % and to no finer than 0.001, for equal paths. It depends only on the field times the path. A mean is over fields and currents along x, y and z. These values have no lab check.", "transverse_mean": {"r²SCAN": {"100 T nm": 1.4, "1000 T nm": 43.0}, "PBEsol": {"100 T nm": 1.4, "1000 T nm": 43.0}, "LAK": {"100 T nm": 1.4, "1000 T nm": 44.0}, "HSE06": {"100 T nm": 1.5, "1000 T nm": 44.0}, "r²SCAN with spin–orbit coupling": {"100 T nm": 0.84, "1000 T nm": 38.0}}, "longitudinal_mean": {"r²SCAN": {"100 T nm": 0.53, "1000 T nm": 16.0}, "PBEsol": {"100 T nm": 0.52, "1000 T nm": 16.0}, "LAK": {"100 T nm": 0.54, "1000 T nm": 16.0}, "HSE06": {"100 T nm": 0.56, "1000 T nm": 16.0}, "r²SCAN with spin–orbit coupling": {"100 T nm": 0.32, "1000 T nm": 15.0}}, "in_r²SCAN_at_100_T_nm": {"field along x": {"current along x": 0.78, "current along y": 2.1, "current along z": 0.53}, "field along y": {"current along x": 2.1, "current along y": 0.77, "current along z": 0.53}, "field along z": {"current along x": 1.5, "current along y": 1.5, "current along z": 0.035}}}, "Fermi_surface": {"r²SCAN": {"rho_lambda_1e-16_ohm_m2": {"along a": 54.5, "along c": 13.0, "mean": 26.4}, "mean_speed_1e5_m_s": 5.21, "ballistic_conductance_1e15_S_m2": {"(0001)": 0.438, "(10-10)": 0.162, "(11-20)": 0.16, "(10-11)": 0.393}}, "PBEsol": {"rho_lambda_1e-16_ohm_m2": {"along a": 52.8, "along c": 13.2, "mean": 26.4}, "mean_speed_1e5_m_s": 4.88, "ballistic_conductance_1e15_S_m2": {"(0001)": 0.434, "(10-10)": 0.166, "(11-20)": 0.163, "(10-11)": 0.39}}, "LAK": {"rho_lambda_1e-16_ohm_m2": {"along a": 56.1, "along c": 12.9, "mean": 26.5}, "mean_speed_1e5_m_s": 5.28, "ballistic_conductance_1e15_S_m2": {"(0001)": 0.441, "(10-10)": 0.16, "(11-20)": 0.157, "(10-11)": 0.395}}, "HSE06": {"rho_lambda_1e-16_ohm_m2": {"along a": 58.2, "along c": 13.0, "mean": 27.0}, "mean_speed_1e5_m_s": 6.07, "ballistic_conductance_1e15_S_m2": {"(0001)": 0.436, "(10-10)": 0.153, "(11-20)": 0.151, "(10-11)": 0.389}}, "r²SCAN with spin–orbit coupling": {"rho_lambda_1e-16_ohm_m2": {"along a": 60.5, "along c": 13.4, "mean": 27.9}, "mean_speed_1e5_m_s": 4.86, "ballistic_conductance_1e15_S_m2": {"(0001)": 0.428, "(10-10)": 0.158, "(11-20)": 0.155, "(10-11)": 0.379}}}, "at_0_K": {"Hall_coefficient_1e-10_m3_C": {"r²SCAN": {"equal_mean_free_paths": {"field along a": -0.158, "field along c": 27.2, "mean": 8.95}, "equal_relaxation_times": {"field along a": -0.349, "field along c": 27.6, "mean": 8.97}}}, "largest_change_of_a_component_with_finer_meshes_and_sheets_in_r²SCAN": {"equal_mean_free_paths": {"1e-10_m3_C": 0.13, "percent_of_the_largest_component": 0.5}, "equal_relaxation_times": {"1e-10_m3_C": 0.063, "percent_of_the_largest_component": 0.2}}}, "copper_calculated_likewise": {"Hall_coefficient_at_295_K_1e-10_m3_C": {"with_the_phonons'_scattering": {"r²SCAN": -0.399, "PBEsol": -0.389, "RPBE": -0.477}, "equal_mean_free_paths": {"r²SCAN": -0.357, "PBEsol": -0.358, "LAK": -0.35, "HSE06": -0.375}, "equal_relaxation_times": {"r²SCAN": -0.452, "PBEsol": -0.453, "LAK": -0.444, "HSE06": -0.472}}, "transverse_magnetoresistance_at_100_T_nm_percent": {"r²SCAN": 0.027, "PBEsol": 0.027, "LAK": 0.027, "HSE06": 0.028}}, "structure_in_r²SCAN": {"conventional_cell": {"lengths_A": [7.7865, 7.7865, 3.8833], "angles_deg": [90.0, 90.0, 120.0]}, "primitive_vectors_A": [[7.7865, 0.0, 0.0], [-3.8933, 6.7433, 0.0], [0.0, 0.0, 3.8833]], "fractional_sites": [["Y", 0.3987, 0.0, 0.0], ["Y", 0.0, 0.3987, 0.0], ["Y", 0.6013, 0.6013, 0.0], ["Pd", 0.0, 0.0, 0.0], ["Pd", 0.3333, 0.6667, 0.5], ["Pd", 0.6667, 0.3333, 0.5], ["Pb", 0.7327, 0.0, 0.5], ["Pb", 0.0, 0.7327, 0.5], ["Pb", 0.2673, 0.2673, 0.5]]}, "notes_on_the_results": {"doubts": ["In r²SCAN its ρλ differs 4.2-fold between directions, so a polycrystal's Hall coefficient can lie far from this mean."]}, "run_times": ["r²SCAN relaxation of the crystal, with a search for lower electronic states, in our DFT code (9 atoms): 315 s on 32 vCPUs (Intel Xeon).", "r²SCAN Fermi sheets at 295 K, with their orbits in a magnetic field, in our DFT code (9 atoms): 234 s on 16 vCPUs (AMD EPYC).", "r²SCAN Fermi sheets at 0 K, with their orbits in a magnetic field, in our DFT code, 2 runs (9 atoms): 66 to 108 s each on 16 vCPUs (Intel Xeon).", "PBEsol Fermi sheets at 295 K, with their orbits in a magnetic field, in our DFT code (9 atoms): 90 s on 16 vCPUs (AMD EPYC).", "LAK Fermi sheets at 295 K, with their orbits in a magnetic field, in our DFT code (9 atoms): 111 s on 16 vCPUs (AMD EPYC).", "HSE06 Fermi sheets at 295 K, with their orbits in a magnetic field, in our DFT code (9 atoms): 195 s on 16 vCPUs (AMD EPYC).", "r²SCAN with spin–orbit coupling Fermi sheets at 295 K, with their orbits in a magnetic field, in our DFT code (9 atoms): 156 s on 16 vCPUs (AMD EPYC)."]}